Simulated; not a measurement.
{"formula": "ZnBeSe2", "space_group": "I-42d", "property": "point defect", "of": {"defect": "interstitial H"}, "method": {"name": "r²SCAN supercell at one k-point, searched from several starting structures in PBEsol, corrected for its size, and set against HSE06's band edges", "program": "VASP 6.6.1, with our DFT code for the band edges and the permittivity, and pydefect 0.10.1 for the correction", "known_error": "Hydrogen's levels were 0.07 eV from measured ones on average in eight semiconductors, though in wide gaps it came out deep where a shallow state is also seen; formation energies were 0.5 eV off for Schottky and Frenkel pairs, nearly all in halides, and a like calculation of neutral oxygen vacancies was 0.8 eV off."}, "notes": ["Charges from +1 to −1 were calculated, in a supercell of 48 atoms whose images lie 10.1 Å apart. There, at one mean-value k-point, away from Γ, VASP relaxed ten defect structures with PBEsol, and then, with r²SCAN, the best at each charge that the defect held. A relaxation stops, often at its first step in the second functional, once it is predicted to gain under 4 meV more in the first or 8 meV in the second, and that gain is counted. One that runs out of steps may have up to 50 meV left. The size correction (after Kumagai and Oba) uses a static permittivity of 8.6 to 8.7 by axis.", "H₂ is taken as no richer than at 1000 K and 1 bar, and all else is at 0 K.", "Only its likeliest places were calculated, so a lower one may have been missed. Only the nearest neighbours are listed, so longer bonds may be left out. HSE06 often makes so wide a gap too narrow, by a few tenths of an eV or, in the widest, by over 2 eV, so levels may lie further from one edge or both than is given, and one just inside the true gap may be missed. The edges' error also passes into the formation energies of charged states, and of those with a shallow or localised carrier.", "The remaining notes are on the crystal's structure and ground state.", "The gap in r²SCAN is typically 20 to 30% too narrow, by our tests."], "values": {"host_band_gap_eV": 3.61, "stable_charges": [1, -1], "transition_levels": [{"charges": "+1/-1", "above_valence_band_eV": 1.63, "below_conduction_band_eV": 1.98}], "formation_energy_with_fermi_level_at_valence_band_top_eV": {"+1": 0.87, "-1": 4.13}, "formation_energy_with_fermi_level_in_mid_gap_eV": 2.33, "growth_for_these_energies": {"favours_the_defect": "most", "chemical_potentials_from_elements_at_0_K_eV": {"H": -0.71}, "in_equilibrium_with": ["H₂ gas at 1000 K and 1 bar"]}}, "structure": {"cell": {"a": 5.434, "c": 10.711}, "sites": [["Zn", "4a", 0, 0, 0], ["Be", "4b", 0, 0, 0.5], ["Se", "8d", 0.2815, 0.25, 0.125]], "relaxed_in": "r²SCAN", "starting_structure": "a calculated one, made by putting other elements into a structure from the Materials Project or the Crystallography Open Database and relaxing it with the learned potential PET-OMat"}, "ground_state": {"method": "r²SCAN", "program": "our DFT code", "energy_above_hull_meV_per_atom": 10, "magnetic_order": "none"}, "notes_on_the_results": {"notes": ["Aligned by the mean electrostatic potential, HSE06's valence-band top lies 0.34 eV below r²SCAN's, and its conduction-band bottom 0.11 eV above r²SCAN's, whose gap is 3.16 eV with the supercell's settings. Unless it is said below, a deep level stays put while those edges move, so its depth changes by that edge's shift.", "The level (+1/−1) takes more than one electron at once (negative U), and there the charge 0 lies 0.46 eV higher with its hole self-trapped (and its self-interaction taken out).", "At a charge of +1, it has 1 Se at 1.50 Å, and one Zn atom has moved 0.7 Å away from it. At a charge of −1, it has 1 Be at 1.39 Å and 1 Zn at 1.88 Å, and one Be atom has moved 1.0 Å towards it.", "The following capture's numbers are only for information, and aren't settled, since one of its two states is never stable. At a charge of 0 the defect can capture an electron from the conduction-band bottom, which frees 2.43 eV. The atoms then move, by 3.9 amu^½ Å in mass-weighted distance, and give 1.10 eV to phonons, so the emission peaks at 1.34 eV. Of that relaxation, 0.13 eV is the correction for the cell's size, mostly for the ions' polarisation beyond it. The motion and its forces are only those within the cell. By the forces that set off that motion, the phonons' mean energy is 34 meV, and so the Huang–Rhys factor is 32. That makes the band 0.46 eV wide at half its height in the cold, and 0.60 eV at 300 K. The two states' parabolas cross 0.41 eV up, which is the classical barrier to capture without light. Any error in HSE06's gap passes into these energies. This capture is at the level (0/−1), 1.18 eV above the valence-band top and 2.43 eV below the conduction-band bottom. That isn't among the levels above, since the state at a charge of 0 misses being stable by 0.46 eV where it comes nearest. In that state the hole traps itself. 33% of its orbital is on one H, with 30% in all on three Se nearby. The H's bond to Be, of 1.39 Å, lengthens by 0.20 Å, and its bond to Zn, of 1.88 Å, lengthens by 0.53 Å. The angle between those two bonds opens from 114° to 125°.", "With the Fermi level at the valence-band top, the formation energy is 2.96 eV at a charge of 0. By these runs that charge is never stable."]}, "run_times": {"this_property": ["Our DFT code, r²SCAN single point (8 atoms, 75 k-points): 7 s on 4 vCPUs (AMD EPYC).", "Our DFT code, HSE06 single point with band energies (8 atoms, 32 k-points, bands at 1 k-point): 26 s on 16 vCPUs (AMD EPYC).", "Our DFT code, r²SCAN single point with band energies (8 atoms, 147 k-points, bands at 4 k-points): 8 s on 4 vCPUs (AMD EPYC).", "Our DFT code, r²SCAN DFPT Γ-point phonons, permittivity and Born charges with their ground state (8 atoms, 75 k-points, further k-points of its own for the field's response): 17 s on 16 vCPUs (AMD EPYC).", "pydefect, finite-size charge corrections, 17 runs: 2 to 4 s each on 4 vCPUs (AMD EPYC), summing to 42 s.", "Its runs, timed or not, include those on the perfect crystal, and any on an element, but not those behind its hull of competing phases."]}}